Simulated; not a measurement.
{"title": "H₂O breaking the Ge–Ge back bond of (*Ge)₂Ge(OH)₂, with NH₃ as the proton's relay, on Ge(100)-(2×1), with one H on each dimer atom (after 1 H₂O)", "sort": "cleavage of a back bond", "process": "chemical etching, by neutral molecules or atoms in a vacuum, with no ions, light or solvent", "equation": "(*Ge)₂Ge(OH)₂ + H₂O(g) + NH₃(g) → (*Ge)Ge(OH)₃ + *GeH + NH₃(g)", "notation": "A star marks an atom that is bound to the rest of the solid, a dot a dangling bond, and (g) one molecule or atom in the gas.", "surface": "Ge(100)-(2×1), with one H on each dimer atom. On the reacting Ge atom, OH took the place of H. The surface had already been through (*Ge)₂(*GeH)Ge(OH) + H₂O(g) → (*Ge)₂Ge(OH)₂ + *GeH₂. Each earlier step gave the lowest such product that a search found, whatever its barrier.", "molecules": ["H₂O, water", "NH₃, ammonia"], "series": [{"series": "A molecule breaks one of a surface atom's bonds (the etchant: H₂O; the surface: Ge(100)-(2×1), with one H on each dimer atom; the site: 1; the bond: to *Ge (a back bond); the atom's end groups: (OH)₂; the atom's bonds to the solid: 2; the earlier steps: 1 × H₂O)", "what_changes": "the proton's relay", "here": "NH₃"}, {"series": "A molecule breaks one of a surface atom's bonds (the etchant: H₂O; the proton's relay: NH₃; the atom's end groups: (OH)₂; the atom's bonds to the solid: 2; the earlier steps: 1 × H₂O; the kind of bond: one to the solid)", "what_changes": "the surface and its site, and where an atom has unlike bonds the one that breaks", "here": "Ge(100)-(2×1), with one H on each dimer atom; site 1; (*Ge)₂Ge(OH)₂; bond to *Ge (a back bond)"}, {"series": "A molecule breaks one of a surface atom's bonds (the etchant: H₂O; the proton's relay: NH₃; the surface: Ge(100)-(2×1), with one H on each dimer atom; the site: 1; the atom's end groups at first: (OH); the kind of bond: one to the solid; the earlier steps' gas: H₂O)", "what_changes": "the number of earlier steps on that atom, and where an atom has unlike bonds the one that breaks", "here": "1, (*Ge)₂Ge(OH)₂, bond to *Ge (a back bond)"}], "method": {"slab": "The slab was cut from the bulk crystal, with 7 atomic layers and an H-capped back. The lowest 2 layers and their H are held. For this record DFT relaxed all but the 32 held atoms of the slab's 84 (Ge₅₆H₂₆O₂), in a periodic cell of 11.31 by 11.31 Å at 90° (1.28 nm²) that is 27.5 Å high. The cell's sides and the held atoms' places were set beforehand, with our DFT code, another plane-wave PAW code.", "dft": "Plane-wave PAW DFT in VASP 6.6.1, with a cutoff of 500 eV, a 2×2 mesh of k-points shifted from Γ by 0.5 and 0.5 of a step, Gaussian smearing of 0.01 eV and a dipole correction. Each gas is one molecule in a box, at the same cutoff. The PAW datasets are VASP's Ge_GW, Ge_d, H_GW, N_GW_new and O_GW_new, whose projectors are applied in real space on slabs. Of an element's two, the one with the d shell as valence is for its atoms in the bonds that the search named, those that leave, those bound to N, O or F before the step, and a gas's. Structures were converged on r²SCAN+rVV10's own forces, to 0.045 eV/Å unless a doubt says otherwise, by our optimiser, in which a learned potential only chooses the next point. Each energy is then a single point from a fresh start, with its total moment held at a whole number. Where a closed shell on a slab had orbitals that polarise easily, or a narrow gap, a start with opposed moments was tried too, and a triplet if that won, if the gap was narrow or, in r²SCAN+rVV10, if one atom had filled and empty levels close together. A molecule with a small gap was tried at other total moments. Other methods began from r²SCAN+rVV10's moments, and on a slab kept an open shell's total. The lowest state is given, and that search can miss a lower one. The values in HSE06-D3(BJ), rev-vdW-DF2 and RPBE are such single points on r²SCAN+rVV10's structures, and not those methods' own minima or saddles. RPBE has no dispersion term, so can put a state that dispersion binds, as it does a large adsorbed molecule, far too high. Short launches in RPBE start each run, seed its spins, and print the charges of r²SCAN+rVV10's orbitals, which they then hold still. Their energies and forces, of which VASP can warn, aren't used. HSE06's exact exchange is on VASP's coarser grid (PRECFOCK = Fast), which by an estimate puts about 1% of such cases off by 0.02 to 0.05 eV, or over 10% of a small value.", "search": "Paths were searched with the potential PET-MAD (PET-MAD-S 1.6, learned from r²SCAN without spin), with D3(BJ) added. From 2 choices of reacting atoms it relaxed 200 poses with the bonds half made, tried to climb from 27 of them to saddles, and drove the bonds from 16 other starts, and found 4 paths, repeats included. 2 of the lowest paths were then tried in DFT. The record gives one that runs downhill from the gas if there is one, and otherwise the lowest, preferring those without side reactions. Each saddle has a negative curvature in DFT, and was followed down on both sides. A lower path, or another reaction altogether, may exist. Any barrier between the gas and the path's start wasn't searched for in DFT. Beside those counts, a second search from 38 new starts, with another learned potential, offered DFT no further path. The lowest product was also sought by a second search, from new starts. Adsorbed forms were then sought again, by 234 relaxations on PET-MAD, this time also keeping those in which a proton passes to a base. DFT relaxed none of the new forms.", "clusters": "A value “on a cluster” is the slab's in HSE06-D3(BJ), plus the named method's less HSE06-D3(BJ)'s on H19Ge6NO3, which is cut from each structure around the reacting atoms, with H on its 11 cut bonds. A gas is its own cluster. Those runs are PySCF's, all-electron and scalar-relativistic (X2C), with density fitting and no counterpoise correction. The functionals are in x2c-TZVPPall with added diffuse functions, and the VV10 and rVV10 terms are evaluated on densities that were converged without them. Whatever the cluster leaves out, such as most of a molecule's binding by dispersion, stays the hybrid's. As a test of the cut, the change from r²SCAN+rVV10 to HSE06-D3(BJ) in the reaction energy differs by 0.01 eV between cluster and slab, or 4% of that value. In six steps of deposition, ωB97M-V's values on a cluster lay a mean 0.07 eV (6%) from its values on the whole slab in our DFT code, mostly binding more, and 0.19 eV (25%) for one adsorption.", "zero_point_terms": "They are harmonic, from the vibrations of 18 atoms at and around the reacting bonds, with all the others held. DFT's are from central differences of 0.03 Å, which soften the turning of an X–H, so that a free H₂'s or HF's reads up to about 200i cm⁻¹. "}, "known_errors": ["Where 17 saddles from the same search were set against experiments, mostly for small molecules on silicon and metals, r²SCAN+rVV10's energy from the gas was off by 0.38 eV on average (70% of their mean size), and too low in 16. Against seven measured activation energies of eliminations from silanes, halodisilanes and germanes in the gas, r²SCAN+rVV10 with zero-point terms was off by 0.18 eV on average (8%), and missed our mark on the changes between like reactions (0.28 eV off, or about 100% of their mean size). On those molecules ωB97M-V (7%) and CCSD(T) (5%) met our marks. The highest step of one atom's removal didn't predict the measured activation energies of eight whole etches of Si and SiO₂, and missed our mark. Three of those, all by halogens or their atoms, had a stage for which no path to a stable product was found, and the other five were off by 0.8 eV on average (about 80%). These checks, and any counts of repeated searches, are from calculations in our DFT code, another code. The quickest 26 of 28 steps that were searched afresh in both codes had the same sort of outcome, though in one a search found only a part of the path. Their r²SCAN+rVV10 barriers and other energies differed by a mean 0.018 eV (under 2%), and by at most 0.05 eV but for two reaction energies (0.13 and 0.28 eV), whose searches probably found different products. The other 2 weren't compared.", "In a random 44 steps with a whole barrier, a harder search from another seed moved that by a mean 0.04 eV (3%), and lowered no highest saddle by over 0.05 eV, but in two it found only a barrier 0.3 or 0.5 eV (5 or 48%) higher. Of eight with a partial or stray path, it lowered one by 1.05 eV (75% of those barriers' mean). Of 11 with no barrier, it gave a saddle in one. ", "Energies are electronic ones, extrapolated to no smearing, with no zero-point, thermal or entropy terms and no spin–orbit coupling. They hold for this slab and coverage, and the slab's size wasn't varied for this case.", "A lower adsorbed form may still lie nearby. ", "A surface that earlier steps prepared may not be in its lowest form. "], "doubts": ["Some of these results are doubtful; see the notes after them."], "reacting_bonds": {"mechanism_searched": "The reacting Ge atom gains OH, and the Ge atom from which it parts gains H. The proton goes by way of NH₃, which takes it and gives up one of its own.", "site_and_mechanism": "by a relay", "bonds_to_form": ["Ge49–O85", "N88–H86", "Ge41–H89"], "bonds_to_break": ["O85–H86", "N88–H89", "Ge49–Ge41"]}, "outcome": "One saddle was found on the path.", "values": [{"quantity": "barrier, for a later part of the step", "definition": "The energy of the saddle less that of the adsorbed complex. The path itself starts 1.04 eV above the latter, and no barrier between those two was calculated.", "eV": {"r²SCAN+rVV10": 1.59, "HSE06-D3(BJ)": 1.8, "rev-vdW-DF2": 1.66, "RPBE": 1.99, "ωB97M-V on a cluster": 1.78}, "agreement": "The slab's 3 methods with dispersion span 0.21 eV, or 13% of r²SCAN+rVV10's value.", "zero_point_term_to_add_eV": {"r²SCAN+rVV10": -0.16}}, {"quantity": "saddle's energy from the gas, for a later part of the step", "definition": "The energy of the saddle less that of the reactants apart. It's negative where the saddle lies below the gas's level.", "eV": {"r²SCAN+rVV10": 0.55, "HSE06-D3(BJ)": 0.79, "rev-vdW-DF2": 0.68, "RPBE": 1.59, "ωB97M-V on a cluster": 0.83}, "agreement": "The slab's 3 methods with dispersion agree on the sign, and span 0.24 eV, or 44% of r²SCAN+rVV10's value. RPBE, without dispersion, has the same sign as r²SCAN+rVV10.", "zero_point_term_to_add_eV": {"r²SCAN+rVV10": 0.03}}, {"quantity": "reverse barrier, for a part of the step", "definition": "The energy of the saddle less that of the path's end.", "eV": {"r²SCAN+rVV10": 0.86, "HSE06-D3(BJ)": 0.94, "rev-vdW-DF2": 0.84, "RPBE": 1.09, "ωB97M-V on a cluster": 1.09}, "agreement": "The slab's 3 methods with dispersion span 0.10 eV, or 12% of r²SCAN+rVV10's value.", "zero_point_term_to_add_eV": {"r²SCAN+rVV10": -0.06}}, {"quantity": "adsorption energy", "definition": "The energy of the adsorbed complex less that of the reactants apart. It's negative where the gas binds, before it reacts. Only places near the reacting sites were searched.", "eV": {"r²SCAN+rVV10": -1.04, "HSE06-D3(BJ)": -1.01, "rev-vdW-DF2": -0.98, "RPBE": -0.4, "ωB97M-V on a cluster": -0.95}, "agreement": "The slab's 3 methods with dispersion agree on the sign, and span 0.06 eV, or 6% of r²SCAN+rVV10's value. RPBE, without dispersion, has the same sign as r²SCAN+rVV10.", "zero_point_term_to_add_eV": {"r²SCAN+rVV10": 0.19}}, {"quantity": "reaction energy", "definition": "The energy of the products apart less that of the reactants apart. It's negative where the step releases energy. The surface after was relaxed from this path's end, and may not be in its lowest form.", "eV": {"r²SCAN+rVV10": 0.22, "HSE06-D3(BJ)": 0.37, "rev-vdW-DF2": 0.35, "RPBE": 0.72, "ωB97M-V on a cluster": 0.22}, "agreement": "The slab's 3 methods with dispersion agree on the sign, and span 0.15 eV, or 68% of r²SCAN+rVV10's value. RPBE, without dispersion, has the same sign as r²SCAN+rVV10.", "zero_point_term_to_add_eV": {"r²SCAN+rVV10": -0.01}}, {"quantity": "reaction energy before anything leaves", "definition": "The energy of the path's end less that of the reactants apart.", "eV": {"r²SCAN+rVV10": -0.31, "HSE06-D3(BJ)": -0.15, "rev-vdW-DF2": -0.16, "RPBE": 0.51, "ωB97M-V on a cluster": -0.26}, "agreement": "The slab's 3 methods with dispersion agree on the sign, and span 0.16 eV, or 52% of r²SCAN+rVV10's value. RPBE, without dispersion, has the opposite sign to r²SCAN+rVV10.", "zero_point_term_to_add_eV": {"r²SCAN+rVV10": 0.08}}, {"quantity": "desorption energy of what leaves", "definition": "The energy of the products apart less that of the path's end. It includes the surface's relaxation afterwards, and no barrier to it was searched for.", "eV": {"r²SCAN+rVV10": 0.53, "HSE06-D3(BJ)": 0.52, "rev-vdW-DF2": 0.51, "RPBE": 0.22, "ωB97M-V on a cluster": 0.48}, "agreement": "The slab's 3 methods with dispersion agree on the sign, and span 0.02 eV, or 4% of r²SCAN+rVV10's value. RPBE, without dispersion, has the same sign as r²SCAN+rVV10.", "zero_point_term_to_add_eV": {"r²SCAN+rVV10": -0.09}}], "notes": ["A separate search over sites and conformers found no product of this equation alone that lies more than 0.05 eV below this path's.", "No rate is given, since the barrier or the vibrations that were calculated don't support one."], "states": {"about": "All of these are r²SCAN+rVV10's, unless a key names another method. An atom's number is its place in the cell, and a bonded neighbour is any atom within about 1.3 times the sum of the covalent radii, which at a saddle can be a mere contact. Energies count from the surface before the step, with any arriving gas far away. An imaginary wavenumber is from DFT's curvature along a direction that the optimiser's model gave, so its size is roughly a lower limit. Stiff vibrations are the harmonic ones above 1300 cm⁻¹, of the atoms around the reacting bonds alone. A slab's gap and edges are those of the whole thin slab at its k-points, surface states and underside included, so they aren't the material's own. Those points omit Γ, so they can overstate even the slab's gap, and serve only to compare states. Where a molecule has no bound empty level, its LUMO is a state of its box. The dipole is the whole cell's, and is positive where its positive end is on top. Bader's charges are left out where their basins were doubtful, and on a slab with covalent bonds between like atoms, where their signs can mislead. Hirshfeld's are on another scale, and are usually several times smaller. ", "in_order": [{"state": "the surface before the step", "is": "a minimum", "lengths_Å": {"Ge49–Ge41": 2.45}, "stiff_vibrations_per_cm": [2084, 3700, 3779], "bonded_neighbours_Å": {"Ge41": "Ge36 2.44, Ge56 2.45, Ge49 2.45, Ge33 2.47", "Ge49": "O82 1.79, O80 1.80, Ge41 2.45, Ge42 2.45"}, "hirshfeld_charges_e": {"Ge41": -0.01, "Ge49": 0.31}, "gap_eV": {"r²SCAN+rVV10": 1.44, "HSE06-D3(BJ)": 1.81}, "band_edges_from_the_vacuum_eV": {"r²SCAN+rVV10": {"highest_filled": -4.95, "lowest_empty": -3.51}, "HSE06-D3(BJ)": {"highest_filled": -5.15, "lowest_empty": -3.34}}, "dipole_e_Å": -0.07}, {"state": "the first arriving gas", "is": "a molecule of H₂O", "lengths_Å": {"O85–H86": 0.96}, "stiff_vibrations_per_cm": [1629, 3778, 3882], "bonded_neighbours_Å": {"O85": "H86 0.96, H87 0.96", "H86": "O85 0.96"}, "hirshfeld_charges_e": {"O85": -0.31, "H86": 0.15}, "homo_lumo_gap_eV": {"r²SCAN+rVV10": 7.19, "HSE06-D3(BJ)": 7.95}}, {"state": "the second arriving gas", "is": "a molecule of NH₃", "lengths_Å": {"N88–H89": 1.01}, "stiff_vibrations_per_cm": [1663, 1665, 3449, 3570, 3574], "bonded_neighbours_Å": {"N88": "H90 1.01, H89 1.01, H91 1.01", "H89": "N88 1.01"}, "hirshfeld_charges_e": {"N88": -0.3, "H89": 0.1}, "homo_lumo_gap_eV": {"r²SCAN+rVV10": 6.21, "HSE06-D3(BJ)": 6.75}}, {"state": "the adsorbed complex", "is": "a minimum off the path, the lowest that was found with the gas whole, which may lie at another site", "energy_eV": -1.04, "lengths_Å": {"N88–H86": 1.76, "O85–H86": 1.0, "N88–H89": 1.02, "O85–H84": 1.7, "H89–O80": 2.07}, "bonded_neighbours_Å": {"O80": "H81 0.97, Ge49 1.83", "H84": "O82 0.99", "O85": "H87 0.96, H86 1.00", "H86": "O85 1.00", "N88": "H91 1.01, H90 1.01, H89 1.02", "H89": "N88 1.02"}, "hirshfeld_charges_e": {"O80": -0.29, "H84": 0.09, "O85": -0.27, "H86": 0.09, "N88": -0.23, "H89": 0.09}, "gap_eV": {"r²SCAN+rVV10": 1.47, "HSE06-D3(BJ)": 1.84}, "dipole_e_Å": 0.01}, {"state": "the path's start", "is": "a minimum", "energy_eV": 0.0, "lengths_Å": {"Ge49–O85": 1.8, "N88–H86": 1.02, "Ge41–H89": 2.53, "O85–H86": 2.65, "N88–H89": 1.04, "Ge49–Ge41": 3.54}}, {"state": "the saddle", "is": "a saddle", "energy_eV": 0.55, "lengths_Å": {"Ge49–O85": 1.78, "N88–H86": 1.01, "Ge41–H89": 1.72, "O85–H86": 2.65, "N88–H89": 1.54, "Ge49–Ge41": 3.87}, "angles_deg": {"H86–O85–Ge49": 103, "Ge41–Ge49–O85": 62, "O85–H86–N88": 96, "H89–N88–H86": 104, "N88–H89–Ge41": 155, "Ge49–Ge41–H89": 45}, "imaginary_wavenumber_per_cm": 828, "bonded_neighbours_Å": {"Ge41": "H89 1.72, Ge36 2.43, Ge56 2.44, Ge33 2.49", "Ge49": "O85 1.78, O80 1.79, O82 1.80, Ge42 2.44", "O85": "H87 0.97, Ge49 1.78", "H86": "N88 1.01", "N88": "H91 1.01, H86 1.01, H90 1.02", "H89": "Ge41 1.72"}, "hirshfeld_charges_e": {"Ge41": -0.03, "Ge49": 0.43, "O85": -0.29, "H86": 0.12, "N88": -0.17, "H89": 0.0}, "gap_eV": {"r²SCAN+rVV10": 1.42, "HSE06-D3(BJ)": 1.79}, "dipole_e_Å": 0.12}, {"state": "the path's end", "is": "a minimum", "energy_eV": -0.31, "lengths_Å": {"Ge49–O85": 1.76, "N88–H86": 1.01, "Ge41–H89": 1.53, "O85–H86": 3.34, "N88–H89": 3.48, "Ge49–Ge41": 3.93}, "bonded_neighbours_Å": {"Ge41": "H89 1.53, Ge36 2.42, Ge56 2.43, Ge33 2.46", "Ge49": "O85 1.76, O80 1.80, O82 1.80, Ge42 2.45", "O85": "H87 1.00, Ge49 1.76", "H86": "N88 1.01", "N88": "H86 1.01, H91 1.01, H90 1.02", "H89": "Ge41 1.53"}, "hirshfeld_charges_e": {"Ge41": 0.05, "Ge49": 0.44, "O85": -0.32, "H86": 0.12, "N88": -0.23, "H89": -0.07}, "gap_eV": {"r²SCAN+rVV10": 1.48, "HSE06-D3(BJ)": 1.85}, "dipole_e_Å": 0.16}, {"state": "the surface after the step", "is": "a minimum", "lengths_Å": {"Ge49–O85": 1.79, "Ge41–H89": 1.54, "Ge49–Ge41": 3.83}, "stiff_vibrations_per_cm": [2045, 2066, 3763, 3770, 3807], "bonded_neighbours_Å": {"Ge41": "H89 1.54, Ge36 2.42, Ge56 2.43, Ge33 2.46", "Ge49": "O82 1.79, O85 1.79, O80 1.79, Ge42 2.45", "O85": "H87 0.97, Ge49 1.79", "H89": "Ge41 1.54"}, "hirshfeld_charges_e": {"Ge41": 0.04, "Ge49": 0.43, "O85": -0.29, "H89": -0.08}, "gap_eV": {"r²SCAN+rVV10": 1.48, "HSE06-D3(BJ)": 1.85}, "band_edges_from_the_vacuum_eV": {"r²SCAN+rVV10": {"highest_filled": -5.03, "lowest_empty": -3.56}, "HSE06-D3(BJ)": {"highest_filled": -5.23, "lowest_empty": -3.38}}, "dipole_e_Å": -0.09}, {"state": "the leaving gas", "is": "a molecule of NH₃", "lengths_Å": {"N88–H86": 1.01}, "stiff_vibrations_per_cm": [1662, 1664, 3447, 3569, 3570], "bonded_neighbours_Å": {"H86": "N88 1.01", "N88": "H90 1.01, H86 1.01, H91 1.01"}, "hirshfeld_charges_e": {"H86": 0.1, "N88": -0.3}, "homo_lumo_gap_eV": {"r²SCAN+rVV10": 6.21, "HSE06-D3(BJ)": 6.75}}]}, "structures": {"about": "Positions in Å of the reacting groups and the atoms that hold them, with the vacuum along +z. The minima and saddles are r²SCAN+rVV10's. The slab is periodic in its plane, so two bonded atoms may be printed a cell apart.", "the path's start": "Ge33 2.89 5.57 12.76; Ge36 5.64 2.89 12.54; Ge41 4.53 4.34 14.18; Ge42 7.17 7.16 14.02; Ge49 5.96 6.92 16.13; Ge56 3.37 2.37 15.15; O80 5.93 8.61 16.72; O82 6.91 6.00 17.42; O85 4.35 6.36 16.71; H86 4.57 4.13 18.11; H87 3.88 5.95 15.97; N88 5.40 3.87 17.59; H89 5.14 3.84 16.59; H90 6.13 4.65 17.66; H91 5.75 2.96 17.88", "the saddle": "Ge33 2.88 5.63 12.75; Ge36 5.68 2.86 12.53; Ge41 4.39 4.19 14.10; Ge42 7.15 7.15 14.04; Ge49 5.96 7.06 16.16; Ge56 3.28 2.29 15.16; O80 5.96 8.79 16.61; O82 6.89 6.25 17.49; O85 4.29 6.58 16.53; H86 4.57 4.17 17.59; H87 3.92 6.05 15.81; N88 5.43 3.93 17.11; H89 5.16 4.32 15.64; H90 6.18 4.51 17.48; H91 5.64 2.95 17.23", "the path's end": "Ge33 2.84 5.67 12.71; Ge36 5.68 2.80 12.45; Ge41 4.30 4.12 13.94; Ge42 7.15 7.14 14.08; Ge49 5.93 6.90 16.19; Ge56 3.36 2.31 15.25; O80 5.77 8.66 16.51; O82 6.94 6.18 17.50; O85 4.32 6.27 16.54; H86 4.48 3.99 18.98; H87 4.42 5.41 17.04; N88 5.00 4.08 18.11; H89 5.38 4.85 14.74; H90 5.90 4.51 18.33; H91 5.17 3.15 17.77"}, "notes_on_the_results": {"doubts": ["The path's start lies 1.04 eV above the adsorbed complex. No path up to it was converged, so a higher saddle may lie there.", "At the path's start Ge41–Ge49 and O85–H86 parted already. No saddle was located for that, and one may lie higher.", "One of the potential's lowest adsorbed complexes reacted as DFT relaxed it, by this step or another, so there may be a way with no barrier."]}, "run_times": ["relaxations with the learned potential PET-MAD and D3(BJ), 2 runs (81 to 84 atoms): 99 to 246 s each on 8 vCPUs (AMD EPYC).", "search for the lowest product with the learned potential PET-MAD and D3(BJ), 3 runs (84 to 91 atoms): 305 to 632 s each on 16 vCPUs (AMD EPYC, Intel Xeon).", "search for the step's paths with the learned potential PET-MAD and D3(BJ) (91 atoms): 6,637 s on 16 vCPUs (AMD EPYC).", "starts for a second search with the learned potential PET-MAD and D3(BJ) (91 atoms): 342 s on 8 vCPUs (AMD EPYC).", "searches for saddles and their ends with a learned potential, and not DFT (91 atoms): 189 s on one shared H100.", "first guesses at the step's saddles with the learned potential PET-MAD and D3(BJ) (87 atoms): 352 s on 16 vCPUs (AMD EPYC).", "relaxations with a learned potential, and not DFT (87 atoms): 56 s on one shared H100.", "checks of the proposed structures with the learned potential PET-MAD and D3(BJ) (87 atoms): 17 s on 8 vCPUs (AMD EPYC).", "search for adsorbed complexes with the learned potential PET-MAD and D3(BJ), 2 runs (91 atoms): 735 to 766 s each on 16 vCPUs (AMD EPYC, Intel Xeon).", "single points of a molecule or a capped cluster in HSE06-D3(BJ), ωB97M-V, r²SCAN+rVV10, in a triple-zeta basis, in PySCF, 5 runs (22 to 29 atoms): 183 to 392 s each on 16 vCPUs (AMD EPYC, Intel Xeon).", "single points of a molecule or a capped cluster in HSE06-D3(BJ), ωB97M-V, r²SCAN+rVV10, in a triple-zeta basis, in PySCF, 3 runs (3 to 4 atoms): 8 to 16 s each on 8 vCPUs (AMD EPYC)."]}